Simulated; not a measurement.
{"series": "cyclo[C(CHC)CHCHCHCHCH]* + O* → cyclo[C(CHC)CHCCHCHCH]* + OH*, on the clean faces of conductors", "what_changes": "the face", "about": "These values are gathered from the members' own records, and the series may have further members that aren't given here. A pair of members is compared in the methods that have both. The methods disagree on it if two put it in opposite orders, each by more than any stated margin, and it's otherwise too close to tell if one is within that margin. Signs are counted likewise. A percentage is null where the mean size is within the margin. Agreement between methods doesn't show that they're right.", "quantities": [{"quantity": "the reaction's energy, in eV", "methods_and_checks": ["Plane-wave PAW DFT. rev-vdW-DF2 made the structures and vibrations, from starts that learned potentials proposed, and r²SCAN+rVV10, optB88-vdW and RPBE are single points on those structures. optB88-vdW is close kin to rev-vdW-DF2, so their agreement shows little, and RPBE has no dispersion, so it binds large fragments too weakly. A star marks what is adsorbed. Each fragment is alone in its cell on a clean face, where a film that grows is crowded and rough. Energies are electronic, with no zero-point energy unless they say so. Against 9 binding energies of H, O and small molecules on Ru, Rh and Ir, derived from measurements, the mean absolute error was 0.33 eV (29% of the mean size) in rev-vdW-DF2, 0.49 (43%) in r²SCAN+rVV10, 0.33 (29%) in optB88-vdW and 0.29 (25%) in RPBE. In rev-vdW-DF2, all of them were too strong. RPBE's error is mostly that of NH₃ and two alkanes, which it binds too weakly or not at all. In rev-vdW-DF2, 7 differences between them of over 0.2 eV (0.61 on average) were 25% off, and 100% had the right sign. So rev-vdW-DF2 missed our pass mark (0.2 eV and 25%, with differences under 50% off and 85% right in sign). Trends between faces are barely tested. No measured case had a halogen, a precursor or a large ligand, or was on Mo or a compound."], "members": [{"member": "Ru(0001)", "rev-vdW-DF2": 1.03, "r²SCAN+rVV10": 1.09, "optB88-vdW": 1.08, "RPBE": 1.04}, {"member": "Ru(10-11)", "rev-vdW-DF2": 0.82, "r²SCAN+rVV10": 0.79, "optB88-vdW": 0.91, "RPBE": 0.99}], "agreement": {"margin": 0.05, "all methods but RPBE": {"on_each_member's_sign": {"agree": 2, "disagree": 0}, "on_each_pair's_order": {"agree": 1, "disagree": 0}}, "all methods": {"on_each_member's_sign": {"agree": 2, "disagree": 0}, "on_each_pair's_order": {"agree": 0, "disagree": 0, "too_close_to_tell": 1}}, "r²SCAN+rVV10 against rev-vdW-DF2": {"on_each_member's_sign": {"agree": 2, "disagree": 0}, "on_each_pair's_order": {"agree": 1, "disagree": 0}, "mean_difference": 0.015, "mean_absolute_difference_as_percent_of_the_mean_size": 4.9, "mean_absolute_difference_in_changes_between_members_as_percent_of_their_mean_size": 42.9}, "optB88-vdW against rev-vdW-DF2": {"on_each_member's_sign": {"agree": 2, "disagree": 0}, "on_each_pair's_order": {"agree": 1, "disagree": 0}, "mean_difference": 0.07, "mean_absolute_difference_as_percent_of_the_mean_size": 7.6, "mean_absolute_difference_in_changes_between_members_as_percent_of_their_mean_size": 19.0}, "RPBE against rev-vdW-DF2": {"on_each_member's_sign": {"agree": 2, "disagree": 0}, "on_each_pair's_order": {"agree": 0, "disagree": 0, "too_close_to_tell": 1}, "mean_difference": 0.09, "mean_absolute_difference_as_percent_of_the_mean_size": 9.7, "mean_absolute_difference_in_changes_between_members_as_percent_of_their_mean_size": 76.2}}}, {"quantity": "the barrier, as the rise from the reactants to the highest of them, the top and the products, in eV", "methods_and_checks": ["Plane-wave PAW DFT. rev-vdW-DF2 made the structures and vibrations, from starts that learned potentials proposed, and r²SCAN+rVV10, optB88-vdW and RPBE are single points on those structures. optB88-vdW is close kin to rev-vdW-DF2, so their agreement shows little, and RPBE has no dispersion, so it binds large fragments too weakly. A star marks what is adsorbed. Each fragment is alone in its cell on a clean face, where a film that grows is crowded and rough. Energies are electronic, with no zero-point energy unless they say so. Against 15 barriers of small molecules on Ru, Rh, Ir and NiAl, derived from measurements (three are those of functionals that match molecular beams, one of them RPBE), the mean absolute error was 0.41 eV (46% of the mean size) in rev-vdW-DF2, 0.50 (55%) in r²SCAN+rVV10, 0.35 (39%) in optB88-vdW and 0.16 (18%) in RPBE. On average rev-vdW-DF2 put the 7 from the gas 0.56 eV (77%) too low, the 5 splittings on the surface 0.29 eV (31%) too low and the 3 recombinations 0.28 eV (22%) too high. In rev-vdW-DF2, 29 differences between them of over 0.2 eV (0.87 on average) were 58% off, and 86% had the right sign. So rev-vdW-DF2 missed our pass mark (0.2 eV and 25%, with differences under 50% off and 85% right in sign). RPBE met it. Trends between faces are barely tested. No measured case had a halogen, a precursor or a large ligand, or was on Mo or a silicide."], "members": [{"member": "Ru(0001)", "rev-vdW-DF2": 1.78, "r²SCAN+rVV10": 1.88, "optB88-vdW": 1.85, "RPBE": 1.86}, {"member": "Ru(10-11)", "rev-vdW-DF2": 1.87, "r²SCAN+rVV10": 1.93, "optB88-vdW": 1.9, "RPBE": 2.01}], "agreement": {"margin": 0.05, "all methods but RPBE": {"on_each_member's_sign": {"agree": 2, "disagree": 0}, "on_each_pair's_order": {"agree": 0, "disagree": 0, "too_close_to_tell": 1}}, "all methods": {"on_each_member's_sign": {"agree": 2, "disagree": 0}, "on_each_pair's_order": {"agree": 0, "disagree": 0, "too_close_to_tell": 1}}, "r²SCAN+rVV10 against rev-vdW-DF2": {"on_each_member's_sign": {"agree": 2, "disagree": 0}, "on_each_pair's_order": {"agree": 0, "disagree": 0, "too_close_to_tell": 1}, "mean_difference": 0.08, "mean_absolute_difference_as_percent_of_the_mean_size": 4.4, "mean_absolute_difference_in_changes_between_members_as_percent_of_their_mean_size": 44.4}, "optB88-vdW against rev-vdW-DF2": {"on_each_member's_sign": {"agree": 2, "disagree": 0}, "on_each_pair's_order": {"agree": 0, "disagree": 0, "too_close_to_tell": 1}, "mean_difference": 0.05, "mean_absolute_difference_as_percent_of_the_mean_size": 2.7, "mean_absolute_difference_in_changes_between_members_as_percent_of_their_mean_size": 44.4}, "RPBE against rev-vdW-DF2": {"on_each_member's_sign": {"agree": 2, "disagree": 0}, "on_each_pair's_order": {"agree": 1, "disagree": 0}, "mean_difference": 0.11, "mean_absolute_difference_as_percent_of_the_mean_size": 6.0, "mean_absolute_difference_in_changes_between_members_as_percent_of_their_mean_size": 66.7}}}]}